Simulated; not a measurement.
{"formula": "FrMn(HSO4)(SO4)·2H2O", "space_group": "P1", "property": "orbital make-up of the electronic states", "method": {"name": "r²SCAN+U (U = 1.7 eV on Mn), with Löwdin's projections of the states", "program": "our DFT code", "known_error": "In our tests on eleven compounds of Cr to Ni, VASP's U, which acts on other orbitals than our DFT code's, gave the d states 1 to 9 points more of the valence edge, in one made the lowest empty state another band's, and moved the d states' centre up by up to 0.4 eV and the anion's p down by up to 0.6 in the five where those were compared, while another choice of orbitals often changes a share by 10 to 60% of itself."}, "notes": ["Our DFT code projects the states on free atoms' orbitals, made orthogonal by Löwdin's method, and our own script averages over energy, so counts and shares are approximate.", "A shell's centre is the mean energy of the middle 80% of its filled states, over all its element's atoms, and its marks are the means around their 10% and 90% points. Its count includes its share of the bonds, so a formally empty shell has one too.", "Energies are from the valence-band top, and states are counted down to −12 eV. A shell may have gaps between its marks, so its centre is a mean and needn't be a level. Weight in a distant band can pull a mark far out, and the centre too.", "The U lowers the filled states of the shell that it acts on and raises the empty ones, so these figures depend on its size.", "The shares of the highest filled and the lowest empty state are means over any states that are degenerate with them. Those within 0.3 eV can differ, since a flatter band nearby can outweigh that state.", "The values leave out spin–orbit coupling.", "The remaining notes are on the crystal's structure and ground state.", "Nearly all the compounds of Fr from which the hull is built are copies of like elements' compounds, so a missing competing phase is likelier than usual.", "In our tests on oxides of divalent Mn or Ni, the gap in r²SCAN with a U was mostly too narrow, by up to 1.8 eV.", "r²SCAN+U can choose the wrong magnetic order, or give one to a crystal that really has none."], "caution": "Some of these results are doubtful; see the notes after them.", "values": {"filled_shells": {"Mn 3d": {"electrons_per_atom": 5.2, "centre_eV": -1.83, "lower_mark_eV": -4.8, "upper_mark_eV": -0.2}, "H 1s": {"electrons_per_atom": 0.4, "centre_eV": -8.27, "lower_mark_eV": -10.7, "upper_mark_eV": -5.3}, "S 3p": {"electrons_per_atom": 1.2, "centre_eV": -7.14, "lower_mark_eV": -9.0, "upper_mark_eV": -4.5}, "O 2p": {"electrons_per_atom": 5.0, "centre_eV": -4.19, "lower_mark_eV": -8.2, "upper_mark_eV": -1.5}}, "shares_within_0.3_eV_of_the_valence_band_top_percent": {"Mn 3d": 59, "O 2p": 36, "S 3p": 1, "the rest": 5}, "shares_within_0.3_eV_of_the_conduction_band_bottom_percent": {"H 1s": 9, "O 2p": 3, "the rest": 88}, "shares_of_the_highest_filled_state_percent": {"Mn 3d": 51, "O 2p": 44, "the rest": 4}, "shares_of_the_lowest_empty_state_percent": {"H 1s": 8, "O 2p": 1, "the rest": 90}, "other_spins_edge_below_the_valence_band_top_eV": 1.26, "other_spins_edge_above_the_conduction_band_bottom_eV": 0.17, "top_and_bottom_have_opposite_spins": false}, "structure": {"cell": {"a": 4.966, "b": 5.921, "c": 8.489, "alpha": 102.37, "beta": 91.79, "gamma": 92.97}, "sites": [["Fr", "1a", 0.0016, 0.0223, 0.0102], ["Mn", "1a", -0.0233, 0.9666, 0.5168], ["H", "1a", -0.0623, 0.5837, 0.6559], ["H", "1a", 0.2522, 0.6217, 0.6421], ["H", "1a", 0.4991, 0.5431, 0.0204], ["H", "1a", 0.7284, 0.3254, 0.4268], ["H", "1a", 1.0181, 0.3453, 0.3661], ["S", "1a", 0.4453, 0.686, 0.2773], ["S", "1a", 0.5001, 0.2658, 0.7336], ["O", "1a", 0.0827, 0.6984, 0.6478], ["O", "1a", 0.2941, 0.8875, 0.3447], ["O", "1a", 0.3102, 0.4639, 0.2809], ["O", "1a", 0.2054, 0.2176, 0.6994], ["O", "1a", 0.4658, 0.701, 0.0957], ["O", "1a", 0.5513, 0.3236, 0.9122], ["O", "1a", 0.7219, 0.7067, 0.3463], ["O", "1a", 0.5905, 0.4624, 0.6626], ["O", "1a", 0.6424, 0.0549, 0.6682], ["O", "1a", 0.8759, 0.2339, 0.3831]], "relaxed_in": "r²SCAN+U (U = 1.7 eV on Mn)", "starting_structure": "a guess, made by putting other elements into another crystal's structure, with its cell estimated from like compounds, by learned potentials and a fit to DFT's volumes"}, "ground_state": {"method": "r²SCAN+U", "program": "our DFT code", "energy_above_hull_meV_per_atom": 4, "magnetic_order": "ferromagnetic", "kind_of_order_is_decided_in_this_method": false}, "notes_on_the_results": {"notes": ["What a shell has below the lowest energy that is counted, as in the 2s bands of N, O and F, is left out, so its count can be short. That limit may run through a band here, so the marks and centres of H 1s may depend on it.", "The rest of the states lies in shells that aren't named, such as most elements' outer s, or in no orbital, as between the atoms. At the conduction-band bottom it is so large that the named shells are a poor description. Most metals' empty p shells aren't projected on, so their neighbours' counts and shares take in part of that weight.", "The remaining notes are on the crystal's structure and ground state.", "The crystal's relaxation moved far from the starting structure.", "The magnetic order is undecided, since the lowest states are too close to rank with confidence.", "The gap depends on the order: in r²SCAN+U and on the same k-points, another state, with opposed spins and no net moment, has a gap that is 0.20 eV wider."]}, "run_times": {"this_property": ["Our DFT code, r²SCAN+U single point with density of states (19 atoms, 75 k-points, 770-point k-mesh for the density of states, spin-polarised): 5.8 min on 16 vCPUs (Intel Xeon)."]}}